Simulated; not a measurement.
{"material": "HfO2 with Y on 12.5% of the cation sites and compensating vacancies on 3.12% of the O sites, as a (001) film at 0% biaxial strain", "series": ["HfO2 with 2n Y on cation sites and n anion vacancies, in a cell of 32 formula units, as a (001) film at 0% strain: the number n changes", "Fluorite oxides with 4 Y on cation sites and 2 anion vacancies, in a cell of 32 formula units, as a (001) film at 0% strain: the host changes", "HfO2 with 4 X on cation sites and 2 anion vacancies, in a cell of 32 formula units, as a (001) film at 0% strain: the element X changes", "HfO2 with 4 Y on cation sites and 2 anion vacancies, in a cell of 32 formula units, as a (001) film: the strain changes"], "method": "Plane-wave PAW DFT in our DFT code, with static nuclei, in a neutral periodic cell of 32 formula units, Hf28Y4O62. Structures were searched with the learned potential PET-MAD, which also proposed the steps, and relaxed on r²SCAN+rVV10's forces at the k-point (¼, ¼, ¼). Values in r²SCAN, PBEsol and LDA are each relaxed again in that functional, on its own lattice, and HSE06's are single points on the r²SCAN+rVV10 structures. Energies, gaps and charges are taken on four k-points that include Γ, after a search for lower electronic states, which also tries spin in the main method, and in the others if the gap is narrow. A gap is between the last filled and the first empty level there, a defect's included. The smooth cutoff is centred at 570 eV, or 510 eV in HSE06. The film is a bulk cell with no surfaces, whose plane is held at this strain from the same composition's stress-free polar phase (positive is tensile). It can stretch and shear out of that plane. The polar phase's long axis is a, its polar and spacer layers alternate along b, and its polar axis is c. Space groups are those of the pure oxides. The starting state was tested for a plateau by relaxing its atoms further, towards 0.001 eV/Å, and then its cell if they moved, and any fall of over 0.5 meV per formula unit was kept. The reversed states and any minimum on a route weren't tested so. The cations are in one fixed quasi-random arrangement. Coordinations are Hoppe's effective ones, with their weighted bond lengths. The dopants' and vacancies' sites aren't searched again in the reversed state, so it can differ in energy. Uniform reversal is a climbing elastic band on which the rows of anions along c are held in step, as is the ions' net shift along a and b. The atoms are otherwise free. A barrier is its top over the starting state. That top wasn't tested for a second unstable direction, so a lower way may lie beside it. The polarisation is half the charge that a reversal moves along c, by Berry phases. Those phases, and the images' and the reversed state's energies, are at (¼, ¼, ¼). The steepest slope is the field along c at which the band's own path would run downhill throughout. Nothing is relaxed in a field, so it only estimates the intrinsic coercive field. Real films switch by nuclei and moving walls, at lower fields. The free path holds no atoms, and its barrier depends on the cell's size. It was searched with PET-MAD, on which its way between the saddles rests. The other methods have only the saddle that is highest in the main one.", "known_errors": ["The checks against measurements give mean differences, for r²SCAN+rVV10 unless another method is named. Our marks were set beforehand. A value's is in brackets, and changes between compositions or stresses have to be within 50% of their size, with 80% going the right way.", "The polarisation by the tetragonal route, against spontaneous ones inferred from Y-doped HfO2 films: 12% off on 3 values (mark 20%). This met our marks.", "That polarisation, against √3 times the remanent one of (111) HfO2 films with Ce, Y or Zr: 2.1 times as large on 5 values (mark 20%); the changes are 46% off; 2 of 2 go the right way. This missed our marks. A remanent value counts only the part of a film that is polar and switches.", "The steepest slope of a uniform reversal's energy against its polarisation, on the route where it's least, against the coercive fields along c of (111) HfO2 films with Ce, Y or Zr: 7.7 times as large on 5 values (mark 50%). This missed our marks. Films switch by nuclei and moving walls.", "Barriers have no measured values. Other dopants weren't checked, nor the effects of vacancies or strain.", "VASP's r²SCAN+rVV10 differs by 4% on 22 barriers (of 74 meV per formula unit on average).", "In undoped crystals, on 24 barriers (of 106 meV per formula unit on average), the differences from the RPA are 5% for r²SCAN+rVV10, 7% for r²SCAN, 5% for PBEsol, 9% for LDA and 12% for HSE06.", "The free path is searched twice, the second time harder, and the lower sound one is kept. ", "Our DFT code warns that the Berry phases' mesh is coarse, but 2×2×4 k-points changed 15 polarisations by 0.3% at most.", "Another quasi-random arrangement of the dopants changed 48 uniform barriers by 11% on average, and 37 meV per formula unit at most."], "starting_state": {"r²SCAN+rVV10": {"a_b_c_A": [5.244, 5.057, 5.11], "angles_deg": [89.4, 90.1, 90.0], "volume_per_cation_site_A3": 33.87, "by_element": {"Y": {"coordination": 6.8, "bond_A": 2.285, "bader_charge_e": 2.25}, "Hf": {"coordination": 6.5, "bond_A": 2.124, "bader_charge_e": 2.72}, "O": {"coordination": 3.4, "bond_A": 2.137, "bader_charge_e": -1.37}}, "mean_anion_shifts_from_fluorite_A": {"tetragonal_along_a": 0.309, "polar_along_c": 0.242, "antipolar_along_c": 0.242}, "mean_stress_in_the_plane_GPa": 0.0}, "gap_eV": {"r²SCAN+rVV10": 4.29, "HSE06": 5.43}}, "uniform_reversal": {"by the tetragonal structure": {"motion": "The threefold oxygens go back through their fluorite sites, and the same layers end polar.", "barrier_meV_per_formula_unit": {"r²SCAN+rVV10": 40.4, "r²SCAN": 42.9, "PBEsol": 37.0, "LDA": 34.3, "HSE06": 37.7}, "HSE06_along_the_band": {"about": "The r²SCAN+rVV10 top is image 10, where the start is 0. HSE06 was run on each inner image whose r²SCAN+rVV10 energy over the start is positive and exceeds 80% of HSE06's at that top, and its highest counts as its top. Its own path wasn't relaxed.", "energy_by_image_meV_per_formula_unit": {"2": 27.0, "3": 37.7, "4": 35.7, "8": 31.6, "9": 36.3, "10": 37.2, "11": 36.0, "the band's end": 34.5}}, "polarisation_uC_per_cm2": {"r²SCAN+rVV10": 37.5, "r²SCAN": 36.8, "PBEsol": 38.1, "LDA": 38.7}, "steepest_slope_as_a_field_there_and_back_MV_per_cm": {"r²SCAN+rVV10": [11.1, 8.6], "r²SCAN": [10.8, 9.7], "PBEsol": [10.1, 8.7], "LDA": [10.1, 7.5]}, "reversed_state's_energy_meV_per_formula_unit": {"r²SCAN+rVV10": 36.9, "r²SCAN": 37.2, "PBEsol": 33.9, "LDA": 32.5}, "r²SCAN+rVV10": {"tetragonal_minimum": "a distorted one, in which only 38% of the Hf and Zr that could have eight bonds keep them", "anions'_mean_travel_against_the_cations_A": 0.412, "effective_charge_of_an_anion_over_that_travel_e": -1.98, "images": {"charge_switched_uC_per_cm2": [0.0, 7.1, 16.4, 27.5, 33.3, 41.0, 44.9, 50.4, 55.7, 60.9, 65.1, 70.8, 75.0], "energy_meV_per_formula_unit": [0.0, 10.9, 31.0, 40.1, 37.0, 28.1, 22.1, 26.0, 33.9, 39.1, 40.1, 38.9, 36.9], "largest_force_left_eV_per_A": 0.05}}, "top": {"r²SCAN+rVV10": {"a_b_c_A": [5.244, 5.057, 5.098], "angles_deg": [90.6, 89.5, 90.0], "volume_per_cation_site_A3": 33.8, "by_element": {"Y": {"coordination": 6.9, "bond_A": 2.282, "bader_charge_e": 2.25}, "Hf": {"coordination": 6.4, "bond_A": 2.124, "bader_charge_e": 2.73}, "O": {"coordination": 3.3, "bond_A": 2.139, "bader_charge_e": -1.38}}, "mean_anion_shifts_from_fluorite_A": {"tetragonal_along_a": 0.26, "polar_along_c": -0.111, "antipolar_along_c": -0.113}, "mean_stress_in_the_plane_GPa": -0.3}, "gap_eV": {"r²SCAN+rVV10": 4.49, "HSE06": 5.63}}}, "with the layers changing roles": {"motion": "The spacer layers turn polar as the polar ones turn into spacers. Halfway is the Pbcn structure, or the tetragonal one where the antipolar shift vanishes.", "barrier_meV_per_formula_unit": {"r²SCAN+rVV10": 50.2, "r²SCAN": 49.9, "PBEsol": 47.3, "LDA": 47.0, "HSE06": 47.7}, "polarisation_uC_per_cm2": {"r²SCAN+rVV10": 42.7, "r²SCAN": 41.4, "PBEsol": 42.6, "LDA": 43.3}, "steepest_slope_as_a_field_there_and_back_MV_per_cm": {"r²SCAN+rVV10": [9.6, 3.2], "r²SCAN": [9.1, 3.6], "PBEsol": [8.6, 2.7], "LDA": [8.4, 1.7]}, "reversed_state's_energy_meV_per_formula_unit": {"r²SCAN+rVV10": 42.2, "r²SCAN": 41.0, "PBEsol": 41.3, "LDA": 44.2}, "antipolar_shift_near_halfway_A": {"r²SCAN+rVV10": 0.07, "r²SCAN": 0.08, "PBEsol": 0.06, "LDA": 0.05}, "r²SCAN+rVV10": {"anions'_mean_travel_against_the_cations_A": 0.473, "effective_charge_of_an_anion_over_that_travel_e": -1.97, "images": {"charge_switched_uC_per_cm2": [0.0, 4.2, 8.9, 14.0, 20.1, 28.8, 35.3, 42.4, 50.8, 58.1, 65.7, 70.6, 75.8, 80.9, 85.4], "energy_meV_per_formula_unit": [0.0, 3.3, 11.3, 21.5, 31.0, 38.0, 40.0, 41.8, 44.5, 48.1, 50.0, 49.7, 47.4, 44.0, 42.2], "largest_force_left_eV_per_A": 0.07}}, "top": {"r²SCAN+rVV10": {"a_b_c_A": [5.244, 5.057, 5.099], "angles_deg": [90.8, 90.5, 90.0], "volume_per_cation_site_A3": 33.8, "by_element": {"Y": {"coordination": 6.8, "bond_A": 2.286, "bader_charge_e": 2.25}, "Hf": {"coordination": 6.3, "bond_A": 2.121, "bader_charge_e": 2.73}, "O": {"coordination": 3.3, "bond_A": 2.136, "bader_charge_e": -1.38}}, "mean_anion_shifts_from_fluorite_A": {"tetragonal_along_a": 0.269, "polar_along_c": -0.115, "antipolar_along_c": 0.126}, "mean_stress_in_the_plane_GPa": -0.6}, "gap_eV": {"r²SCAN+rVV10": 4.47, "HSE06": 5.6}}}, "across the cation planes": {"motion": "The threefold oxygens go on through a plane of cations, by the Pbcm structure. That moves charge the opposite way to the other two routes.", "barrier_meV_per_formula_unit": {"r²SCAN+rVV10": 183.1, "r²SCAN": 191.4, "PBEsol": 178.5, "LDA": 179.7, "HSE06": 204.4}, "polarisation_uC_per_cm2": {"r²SCAN+rVV10": 70.0, "r²SCAN": 70.3, "PBEsol": 69.7, "LDA": 70.7}, "steepest_slope_as_a_field_there_and_back_MV_per_cm": {"r²SCAN+rVV10": [21.7, 31.0], "r²SCAN": [22.0, 31.1], "PBEsol": [21.7, 29.5], "LDA": [22.5, 29.9]}, "reversed_state's_energy_meV_per_formula_unit": {"r²SCAN+rVV10": 22.6, "r²SCAN": 23.3, "PBEsol": 20.6, "LDA": 20.5}, "r²SCAN+rVV10": {"anions'_mean_travel_against_the_cations_A": 0.757, "effective_charge_of_an_anion_over_that_travel_e": -2.02, "images": {"charge_switched_uC_per_cm2": [0.0, 6.7, 13.6, 24.4, 37.9, 52.8, 69.9, 89.5, 106.5, 118.2, 126.6, 133.5, 140.0], "energy_meV_per_formula_unit": [0.0, 12.6, 44.1, 84.2, 134.0, 169.2, 182.9, 165.6, 131.3, 112.5, 83.0, 37.7, 22.6], "largest_force_left_eV_per_A": 0.04}}, "top": {"r²SCAN+rVV10": {"a_b_c_A": [5.244, 5.057, 5.044], "angles_deg": [89.3, 90.6, 90.0], "volume_per_cation_site_A3": 33.43, "by_element": {"Y": {"coordination": 6.5, "bond_A": 2.28, "bader_charge_e": 2.24}, "Hf": {"coordination": 6.2, "bond_A": 2.116, "bader_charge_e": 2.71}, "O": {"coordination": 3.1, "bond_A": 2.12, "bader_charge_e": -1.37}}, "mean_anion_shifts_from_fluorite_A": {"tetragonal_along_a": 0.337, "polar_along_c": 0.614, "antipolar_along_c": 0.614}, "mean_stress_in_the_plane_GPa": 0.8}, "gap_eV": {"r²SCAN+rVV10": 3.78, "HSE06": 4.87}}}}, "easiest_uniform_route": {"r²SCAN+rVV10": "by the tetragonal structure", "r²SCAN": "by the tetragonal structure", "PBEsol": "by the tetragonal structure", "LDA": "by the tetragonal structure", "HSE06": "by the tetragonal structure"}, "lowest_free_path_found": {"search": "PET-MAD relaxed 14 paths, towards 3 reversed states. The one that was kept, by its r²SCAN+rVV10 top, began as the route by the tetragonal structure, taken as a moving front. It has 2 high summits in PET-MAD, of which r²SCAN+rVV10 refined 1.", "barrier_meV_per_formula_unit": {"r²SCAN+rVV10": 37.6, "r²SCAN": 37.8, "PBEsol": 34.7, "LDA": 32.8, "HSE06": 34.8}, "note": "Its rows of oxygen are in step at its top, as at a saddle of uniform reversal, though a single atom can lead the motion there. That top is lower than the bands above found.", "r²SCAN+rVV10": {"barrier_eV_per_cell": 1.2, "rows_of_oxygen_at_the_top": {"under a fifth of the way": 0, "on their way": 1, "over four fifths of the way": 7}}, "top": {"r²SCAN+rVV10": {"a_b_c_A": [5.244, 5.057, 5.102], "angles_deg": [90.4, 89.6, 90.0], "volume_per_cation_site_A3": 33.82, "by_element": {"Y": {"coordination": 6.8, "bond_A": 2.277, "bader_charge_e": 2.25}, "Hf": {"coordination": 6.4, "bond_A": 2.125, "bader_charge_e": 2.73}, "O": {"coordination": 3.3, "bond_A": 2.139, "bader_charge_e": -1.38}}, "mean_anion_shifts_from_fluorite_A": {"tetragonal_along_a": 0.273, "polar_along_c": -0.142, "antipolar_along_c": -0.143}, "mean_stress_in_the_plane_GPa": -0.2}, "gap_eV": {"r²SCAN+rVV10": 4.48, "HSE06": 5.62}}}, "changes": {"from": "HfO2 with Y on 12.5% of the cation sites and compensating vacancies on 3.12% of the O sites, stress-free", "the barrier to uniform reversal by the tetragonal structure, in meV per formula unit": {"r²SCAN+rVV10": 1.4, "r²SCAN": 1.6, "PBEsol": 1.1, "HSE06": 1.3, "methods_agree_on_the_sign": "too close to tell among these, but there is no value in LDA", "note": "The other case's record lists a doubt on this."}, "the barrier to uniform reversal with the layers changing roles, in meV per formula unit": {"r²SCAN+rVV10": 0.9, "r²SCAN": 1.1, "PBEsol": 1.1, "LDA": 0.6, "HSE06": 1.8, "methods_agree_on_the_sign": "too close to tell"}, "the barrier to uniform reversal across the cation planes, in meV per formula unit": {"r²SCAN+rVV10": 1.4, "r²SCAN": 1.4, "PBEsol": 1.8, "LDA": 2.3, "HSE06": 0.3, "methods_agree_on_the_sign": "too close to tell"}, "the barrier on the lowest free path found, in meV per formula unit": {"r²SCAN+rVV10": 1.9, "r²SCAN": 1.7, "PBEsol": 1.8, "LDA": 1.9, "HSE06": 2.2, "methods_agree_on_the_sign": "too close to tell"}, "the polarisation that reverses by the tetragonal structure, in μC/cm²": {"r²SCAN+rVV10": 0.1, "r²SCAN": 0.1, "PBEsol": 0.2, "methods_agree_on_the_sign": "too close to tell among these, but there is no value in LDA", "note": "The other case's record lists a doubt on this."}, "the polarisation that reverses across the cation planes, in μC/cm²": {"r²SCAN+rVV10": -0.2, "r²SCAN": -0.2, "PBEsol": -0.2, "LDA": -0.2, "methods_agree_on_the_sign": "too close to tell"}}, "r²SCAN+rVV10_structure_at_the_top_by_the_tetragonal_structure": {"cell_A": [[10.488, 0.0, 0.0], [0.0, 10.114, 0.0], [0.093, -0.115, 10.196]], "fractional_positions": {"Y": "0.9849 0.0082 0.0227; 0.2558 0.5084 0.2773; 0.4954 0.5035 0.5176; 0.4964 0.7558 0.7680", "Hf": "0.9906 0.0067 0.5260; 0.0145 0.2515 0.2776; 0.0044 0.2594 0.7710; 0.9956 0.5098 0.0284; 0.9864 0.5102 0.5307; 0.0234 0.7477 0.2799; 0.0072 0.7420 0.7818; 0.2357 0.0038 0.2608; 0.2461 0.0004 0.7686; 0.2335 0.2408 0.0009; 0.2429 0.2464 0.5237; 0.2595 0.5122 0.7795; 0.2461 0.7615 0.0207; 0.2382 0.7399 0.5331; 0.4907 0.0075 0.0200; 0.4975 0.0147 0.5319; 0.5131 0.2336 0.2770; 0.4986 0.2525 0.7767; 0.5207 0.5047 0.0069; 0.5182 0.7297 0.2520; 0.7679 0.0112 0.2830; 0.7634 0.0137 0.7718; 0.7331 0.2461 0.0357; 0.7365 0.2510 0.5299; 0.7715 0.5143 0.2764; 0.7607 0.5155 0.7775; 0.7382 0.7687 0.0057; 0.7314 0.7492 0.5185", "O": "0.1383 0.1305 0.1399; 0.1047 0.1097 0.3884; 0.1445 0.1103 0.6359; 0.1085 0.1286 0.8858; 0.1126 0.3759 0.1265; 0.1642 0.3454 0.3770; 0.0826 0.3523 0.6135; 0.1570 0.3668 0.8694; 0.1530 0.6365 0.1457; 0.1132 0.6181 0.4078; 0.1318 0.6088 0.6552; 0.1138 0.6229 0.9024; 0.1051 0.8773 0.1431; 0.1757 0.8625 0.3866; 0.0834 0.8587 0.6325; 0.1455 0.8686 0.8834; 0.3842 0.1491 0.1338; 0.3684 0.0890 0.3886; 0.3938 0.1389 0.6421; 0.3513 0.1288 0.8818; 0.4049 0.3659 0.3688; 0.3339 0.3791 0.6420; 0.3988 0.3773 0.9066; 0.4146 0.5866 0.1509; 0.3725 0.6740 0.3927; 0.3710 0.6298 0.6474; 0.3619 0.6280 0.9081; 0.3539 0.8693 0.1662; 0.3393 0.8922 0.6240; 0.3814 0.8882 0.9019; 0.6369 0.1032 0.1541; 0.6159 0.1190 0.4077; 0.6366 0.1124 0.6541; 0.5962 0.1364 0.9085; 0.5744 0.3511 0.1255; 0.6722 0.3569 0.3697; 0.5896 0.3522 0.6327; 0.6582 0.3772 0.8850; 0.6610 0.6193 0.1365; 0.6232 0.6162 0.3822; 0.6476 0.6164 0.6414; 0.6202 0.6279 0.8898; 0.5755 0.8456 0.0980; 0.6460 0.8647 0.3553; 0.5809 0.8560 0.5997; 0.6464 0.8887 0.8704; 0.8796 0.1495 0.1615; 0.8640 0.1427 0.4109; 0.8939 0.1374 0.6553; 0.8486 0.1469 0.9005; 0.8376 0.3994 0.1149; 0.9230 0.4053 0.3670; 0.8370 0.3970 0.6233; 0.9173 0.4058 0.8675; 0.9111 0.6334 0.1611; 0.8665 0.6449 0.4046; 0.8885 0.6435 0.6536; 0.8640 0.6382 0.9070; 0.8271 0.8952 0.1245; 0.9213 0.9011 0.3627; 0.8262 0.9060 0.6042; 0.8922 0.8849 0.8629"}}, "run_times": ["tighter r²SCAN+rVV10 relaxations of the phases in our DFT code, 6 runs (94 atoms): 56 to 347 s each on 8 vCPUs (AMD EPYC 9755, Intel Xeon).", "one route's r²SCAN+rVV10 relaxations and elastic bands in our DFT code, with starts and steps from PET-MAD, 4 runs (94 atoms): 841 to 1,627 s each on 8 vCPUs (AMD EPYC 9755).", "a search for paths with PET-MAD, and its r²SCAN+rVV10 saddles in our DFT code, 2 runs (94 atoms): 1,273 to 1,470 s each on 16 vCPUs (AMD EPYC 9755, Intel Xeon Platinum 8375C).", "r²SCAN+rVV10 single points in our DFT code, with a search for lower electronic states and Bader charges (94 atoms): 1,881 s on 8 vCPUs (AMD EPYC 9755).", "the phases, bands and saddle relaxed again in r²SCAN, in our DFT code, with steps from PET-MAD (94 atoms): 2,415 s on 8 vCPUs (AMD EPYC 9755).", "tighter r²SCAN relaxations of the phases in our DFT code (94 atoms): 340 s on 8 vCPUs (AMD EPYC 9755).", "r²SCAN single points in our DFT code, with a search for lower electronic states (94 atoms): 984 s on 8 vCPUs (AMD EPYC 9755).", "the phases, bands and saddle relaxed again in PBEsol, in our DFT code, with steps from PET-MAD (94 atoms): 1,624 s on 8 vCPUs (AMD EPYC 9755).", "tighter PBEsol relaxations of the phases in our DFT code (94 atoms): 312 s on 8 vCPUs (AMD EPYC 9755).", "PBEsol single points in our DFT code, with a search for lower electronic states (94 atoms): 242 s on 8 vCPUs (AMD EPYC 9755).", "the phases, bands and saddle relaxed again in LDA, in our DFT code, with steps from PET-MAD (94 atoms): 1,845 s on 8 vCPUs (AMD EPYC 9755).", "tighter LDA relaxations of the phases in our DFT code (94 atoms): 218 s on 8 vCPUs (AMD EPYC 9755).", "LDA single points in our DFT code, with a search for lower electronic states (94 atoms): 281 s on 8 vCPUs (AMD EPYC 9755).", "HSE06 single points in our DFT code, with a search for lower electronic states, 3 runs (94 atoms): 15 to 77 s each on one H100.", "r²SCAN+rVV10 single points in our DFT code, with a search for lower electronic states and Berry phases (94 atoms): 2,861 s on 8 vCPUs (AMD EPYC 9755).", "r²SCAN single points in our DFT code, with a search for lower electronic states and Berry phases (94 atoms): 3,724 s on 8 vCPUs (AMD EPYC 9755).", "PBEsol single points in our DFT code, with a search for lower electronic states and Berry phases (94 atoms): 953 s on 8 vCPUs (AMD EPYC 9755).", "LDA single points in our DFT code, with a search for lower electronic states and Berry phases (94 atoms): 700 s on 8 vCPUs (AMD EPYC 9755)."]}